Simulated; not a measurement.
{"formula": "Sc6MnIr5", "space_group": "Cmmm", "property": "Bader charges", "method": {"name": "r²SCAN, with Bader's analysis of the density", "program": "our DFT code", "known_error": "In our tests on over 100 crystals, our DFT code's and VASP's mean charges of an element differed by 0.01 e in the median, and by about 0.3 e at most, in perchlorates, where our DFT code's match a calculation with all the electrons."}, "notes": ["Sites are numbered by element in the order of the structure's list, and are given only where an element's atoms differ by 0.05 e or more.", "A Bader charge is not an oxidation state: in a salt it's usually smaller, and in an alloy it also counts how the atoms share the space.", "Our own script averages the atoms' charges, and gives any maximum of the density on a bond between two like atoms of a non-metal or metalloid to those atoms.", "Electrons between the atoms, as in an electride, count as an atom's unless the density has a maximum there.", "The values leave out spin–orbit coupling.", "The remaining notes are on the crystal's structure and ground state.", "r²SCAN can give a metal moments that are too large, or that the real one lacks, and can choose the wrong order."], "structure": {"cell": {"a": 4.557, "b": 13.693, "c": 6.523}, "sites": [["Sc", "4k", 0, 0, 0.2576], ["Sc", "8n", 0, 0.3299, 0.2517], ["Mn", "2b", 0.5, 0, 0], ["Ir", "2c", 0.5, 0, 0.5], ["Ir", "4i", 0, 0.1616, 0], ["Ir", "4j", 0, 0.1672, 0.5]], "relaxed_in": "r²SCAN", "starting_structure": "a calculated one from the Alexandria database"}, "values": {"mean_charges_e": {"Sc": 1.6, "Mn": -0.15, "Ir": -1.89}, "charges_of_unlike_sites_e": {"Ir1": -2.02, "Ir2": -2.08, "Ir3": -1.65}, "mean_basin_volumes_Å3": {"Sc": 9.8, "Mn": 17.1, "Ir": 25.5}}, "ground_state": {"method": "r²SCAN", "program": "our DFT code", "energy_above_hull_meV_per_atom": 15, "magnetic_order": "ferromagnetic"}, "run_times": {"this_property": ["Our DFT code, r²SCAN single point with Bader charges (12 atoms, 432 k-points, spin-polarised): 45 s on 16 vCPUs (AMD EPYC)."]}}